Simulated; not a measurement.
{"series": "Loss of OtBu from Mo(OtBu)Z5 as a radical, in the gas", "what_changes": "the ligand Z, which stays", "about": "These values are gathered from the members' own records, and the series may have further members that aren't given here. A pair of members is compared in the methods that have both. The methods disagree on it if two put it in opposite orders, each by more than any stated margin, and it's otherwise too close to tell if one is within that margin. Signs are counted likewise. A percentage is null where the mean size is within the margin. Agreement between methods doesn't show that they're right.", "quantities": [{"quantity": "the reaction's enthalpy at 298 K, in kJ/mol", "methods_and_checks": ["Single points, in Gaussian bases, on PBE0-D3(BJ) structures, with shared vibrational and spin–orbit terms. CCSD(T) is in a triple-zeta basis, with MP2's correction to quadruple zeta. A member may never have been made. The check that follows covers only the members that are marked as within it. On 30 measured transition metals' bond enthalpies (nearly all to F, Cl or methyl, and none of them to Zr or Hf), ωB97M-V is off by a mean of 18 kJ/mol (4.8%), and passes the marks that were set beforehand."], "members": [{"member": "MoF5(OtBu) (Z = F)", "note": "ωB97M-V's reaction energy is 33 kJ/mol below CCSD(T)'s 305 (both electronic), so the main value is unsure.", "ωB97M-V": 259.7, "PBE0-D3(BJ)": 269.2, "r²SCAN-D4": 304.8, "ωB97M(2)": 294.4, "CCSD(T)": 292.4}, {"member": "MoCl5(OtBu) (Z = Cl)", "note": "ωB97M-V's reaction energy is 41 kJ/mol below CCSD(T)'s 225 (both electronic), so the main value is unsure.", "ωB97M-V": 172.6, "PBE0-D3(BJ)": 190.0, "r²SCAN-D4": 219.0, "ωB97M(2)": 223.4, "CCSD(T)": 213.2}, {"member": "Mo(OtBu)6 (Z = OtBu, tert-butoxo)", "ωB97M-V": 181.8, "PBE0-D3(BJ)": 188.1, "r²SCAN-D4": 220.8, "ωB97M(2)": 211.1}], "agreement": {"margin": 4.0, "all methods": {"on_each_member's_sign": {"agree": 3, "disagree": 0}, "on_each_pair's_order": {"agree": 2, "disagree": 1}}, "PBE0-D3(BJ) against ωB97M-V": {"on_each_member's_sign": {"agree": 3, "disagree": 0}, "on_each_pair's_order": {"agree": 2, "disagree": 0, "too_close_to_tell": 1}, "mean_difference": 11.1, "mean_absolute_difference_as_percent_of_the_mean_size": 5.4, "mean_absolute_difference_in_changes_between_members_as_percent_of_their_mean_size": 12.7}, "r²SCAN-D4 against ωB97M-V": {"on_each_member's_sign": {"agree": 3, "disagree": 0}, "on_each_pair's_order": {"agree": 2, "disagree": 0, "too_close_to_tell": 1}, "mean_difference": 43.5, "mean_absolute_difference_as_percent_of_the_mean_size": 21.3, "mean_absolute_difference_in_changes_between_members_as_percent_of_their_mean_size": 8.5}, "ωB97M(2) against ωB97M-V": {"on_each_member's_sign": {"agree": 3, "disagree": 0}, "on_each_pair's_order": {"agree": 2, "disagree": 1}, "mean_difference": 38.3, "mean_absolute_difference_as_percent_of_the_mean_size": 18.7, "mean_absolute_difference_in_changes_between_members_as_percent_of_their_mean_size": 24.7}, "CCSD(T) against ωB97M-V": {"on_each_member's_sign": {"agree": 2, "disagree": 0}, "on_each_pair's_order": {"agree": 1, "disagree": 0}, "mean_difference": 36.6, "mean_absolute_difference_as_percent_of_the_mean_size": 17.0, "mean_absolute_difference_in_changes_between_members_as_percent_of_their_mean_size": 9.1}}}, {"quantity": "the length of the bond that breaks, in Å", "methods_and_checks": ["Relaxed in PBE0-D3(BJ), in the DFT code. On 33 measured gas-phase bond lengths, PBE0-D3(BJ) is off by a mean of 0.009 Å (0.5%), and passes the marks that were set beforehand."], "members": [{"member": "MoF5(OtBu) (Z = F)", "PBE0-D3(BJ)": 1.779}, {"member": "MoCl5(OtBu) (Z = Cl)", "PBE0-D3(BJ)": 1.775}, {"member": "Mo(OtBu)6 (Z = OtBu, tert-butoxo)", "PBE0-D3(BJ)": 1.894}]}]}